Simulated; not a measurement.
{"formula": "Sc2Ni2Cu", "space_group": "P4/mbm", "property": "relaxed structure and formation energy", "method": {"name": "r²SCAN", "program": "dft", "known_error": "On alloys and other crystals with few anions or none in our tests, it missed measured formation enthalpies by 0.05 eV per atom and volumes by 1.5% on average. Its competing phases and elements may have used any of our builds. Put on one zero, their energies agreed within 0.13 meV per atom in nine of ten, but about one magnetic run in fifty ended in another state."}, "notes": ["A learned potential took the relaxation's first steps, and DFT finished it. No distortion of lower symmetry was looked for, except any that an order of spins or orbitals brings, so the crystal may be unstable against one.", "The hull is built from a list of measured and predicted phases of these elements, in the same method. Most of those were relaxed by a learned potential and then loosely by DFT, which in a few left the potential's cell as it was.", "In our tests the cohesive energies of 22 transition metals missed by 0.4 eV per atom on average, and a compound carries its elements' errors in proportion.", "The states at the Fermi level are averaged over about 0.1 eV.", "The formation energy is relative to hcp Sc (ferromagnetic in r²SCAN, unlike the real metal; the moments lower that metal by about 40 meV per Sc atom), ferromagnetic fcc Ni and fcc Cu."], "structure": {"cell": {"a": 6.693, "c": 3.428}, "sites": [["Sc", "4g", 0.174, 0.674, 0], ["Ni", "4h", 0.3718, 0.8718, 0.5], ["Cu", "2b", 0, 0, 0.5]], "relaxed_in": "r²SCAN", "before_relaxation": {"source": "a calculated one from the Alexandria database", "space_group": "P4/mbm", "cell": {"a": 6.802, "c": 3.398}, "sites": [["Sc", "4g", 0.1738, 0.6738, 0], ["Ni", "4h", 0.3723, 0.8723, 0.5], ["Cu", "2b", 0, 0, 0.5]]}}, "values": {"formation_energy_eV_per_atom": -0.338, "energy_above_hull_meV_per_atom": 68, "cohesive_energy_eV_per_atom": 4.59, "band_gap_eV": 0.0, "states_at_fermi_level_per_eV_per_atom": 0.68, "unenhanced_sommerfeld_coefficient_mJ_per_K2_per_mol_of_atoms": 1.6, "density_g_per_cm3": 5.86, "volume_Å3_per_atom": 15.36, "magnetic_order": "none", "dimensions_of_bonding": 3, "is_polar": false, "nearest_neighbours_Å": {"Ni–Ni": 2.43, "Sc–Ni": 2.54, "Ni–Cu": 2.63}, "neighbours": {"Sc": "6 Ni (2 at 2.54 and 4 at 2.67 Å), 4 Cu at 3.01 Å and 1 Sc at 3.29 Å", "Ni": "1 Ni at 2.43 Å, 6 Sc (2 at 2.54 and 4 at 2.67 Å) and 2 Cu at 2.63 Å", "Cu": "4 Ni at 2.63 Å and 8 Sc at 3.01 Å"}, "shortest_distances_of_other_pairs_Å": {"Cu–Cu": 3.43}, "lowest_mixture_of_other_formulas": [{"formula": "ScNi", "space_group": "Pm-3m", "share_of_atoms": 0.4, "formation_energy_eV_per_atom": -0.466, "structure_is_from": "the Materials Project"}, {"formula": "Sc2Ni3Cu", "space_group": "P6_3/mmc", "share_of_atoms": 0.4, "formation_energy_eV_per_atom": -0.428, "structure_is_from": "Alexandria"}, {"formula": "ScCu2", "space_group": "I4/mmm", "share_of_atoms": 0.2, "formation_energy_eV_per_atom": -0.245, "structure_is_from": "the Materials Project"}], "energy_above_that_mixture_meV_per_atom": 68}, "notes_on_the_results": {"notes": ["Another structure of this formula, one from Alexandria in space group Immm, lies 68 meV per atom below the crystal. That structure has a formation energy of −0.406 eV per atom and 15.2 Å³ per atom, and is listed with 5 atoms in its primitive cell. On its own mesh of k-points, that structure's gap is zero in r²SCAN.", "No lower state came from starting with parallel or opposed spins."]}, "run_times": {"relaxation_and_ground_state": ["The learned potential PET-OMat, first guess at the structure, which DFT may not use (10 atoms): 8 s on 4 vCPUs (AMD EPYC).", "r²SCAN single point, 10 runs: from 12 s (10 atoms, 216 k-points, light settings) to 56 s (10 atoms, 216 k-points, spin-polarised, light settings) on 4 vCPUs (Intel Xeon), summing to 4.7 min.", "r²SCAN single point (20 atoms, 108 k-points, spin-polarised, light settings): 32 s on 16 vCPUs (Intel Xeon).", "r²SCAN relaxation (10 atoms, 252 k-points, 5 steps): 25 s on 4 vCPUs (Intel Xeon).", "r²SCAN relaxation (10 atoms, 576 k-points, 6 steps): 19 s on 16 vCPUs (Intel Xeon).", "r²SCAN single point with band energies (10 atoms, 300 k-points, bands at 158 k-points): 14 s on 16 vCPUs (Intel Xeon).", "Together these used 38 vCPU-minutes."]}}